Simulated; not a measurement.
{"formula": "Nd3UO6Cl3", "space_group": "P6_3/m", "property": "phonon spectrum", "method": {"name": "harmonic phonons by finite displacements in r²SCAN", "program": "Our DFT code for the forces and phonopy 4.13 for the interpolation, with our own scripts for the force constants and sums", "known_error": "In our tests of r²SCAN on insulators without moments, the highest optical frequency at Γ, without any longitudinal shift, was typically 1.3% from the measured one (91 crystals) and the entropy at 298 K 1.2% (62), with nine in ten within about 6 and 4%, but one soft polar mode was 30% too low."}, "notes": ["The force constants are from frozen waves at 4 distinct wavevectors, on a superlattice that is at least 11 Å across.", "The LO–TO splitting is from Born charges and ε∞ found by perturbation theory in our DFT code with r²SCAN.", "The sums over the modes are given whether or not the crystal survives to each temperature, and leave out anharmonicity and thermal expansion.", "The sums also lack the part of the 4f electrons that are held in the core.", "An instability between the calculated wavevectors could be missed, as could a weak one to a uniform strain.", "The Debye temperature is that of a Debye spectrum with the same mean frequency, and can lie far from the usual one, which rests on the sound waves.", "The dispersion's lines are in the reciprocal axes of the conventional cell, and run from Γ up to the wave that doubles the primitive cell. A point with * is interpolated, which is least sure for the lowest branches, and can make a real mode imaginary. At ζ = 0 the longitudinal modes have their shift for that direction.", "The vibrations are calculated without spin–orbit coupling, which can shift them with such heavy atoms.", "Our tests of these vibrations against measurement had no crystal with a partly filled 4f shell in the core.", "The remaining notes are on the crystal's structure and ground state.", "Nd is calculated as trivalent, with its 4f electrons held in the core, so their moment and levels are left out. Its PAW file is pslibrary's, regenerated with an added f projector that was set by agreement with VASP.", "Where empty 5f levels set the gap, that in r²SCAN can be far narrower than a hybrid functional's, and we haven't tested it against measurement.", "With spin–orbit coupling a gap in r²SCAN is usually too narrow, so it needn't be nearer the real one than the gap without.", "The ground state's values with spin–orbit coupling are our DFT code's without it, plus the changes that VASP finds in r²SCAN, since our DFT code can't add it with our PAW files that hold 4f electrons in the core."], "caution": "The crystal's structure or ground state is in some doubt; see the notes after the results.", "structure": {"cell": {"a": 9.412, "c": 5.552}, "sites": [["Nd", "6h", 0.4047, 0.0905, 0.25], ["U", "2c", "1/3", "2/3", 0.25], ["O", "12i", 0.151, 0.5164, 0.006], ["Cl", "6h", 0.0587, 0.8104, 0.25]], "relaxed_in": "r²SCAN", "starting_structure": "a calculated one from the Materials Project"}, "values": {"has_imaginary_modes": false, "highest_frequency_cm-1": 713, "optical_frequencies_at_gamma_cm-1": [72, 72, 74, 84, 84, 84, 84, 87, 93, 102, 102, 108, 108, 113, 121, 121, 133, 133, 135, 140, 144, 144, 145, 149, 150, 154, 154, 159, 159, 177, 177, 187, 188, 189, 191, 197, 197, 199, 199, 200, 200, 206, 206, 232, 296, 304, 309, 309, 329, 329, 330, 343, 350, 364, 364, 399, 399, 406, 406, 415, 415, 469, 471, 471, 483, 483, 499, 513, 521, 521, 546, 588, 588, 707, 713], "frequencies_at_zone_boundary_cm-1": {"M": [37, 42, 55, 56, 65, 70, 78, 83, 85, 91, 95, 96, 102, 102, 108, 111, 116, 121, 122, 125, 128, 133, 133, 141, 142, 143, 150, 152, 153, 157, 165, 168, 169, 174, 174, 185, 189, 190, 194, 196, 201, 201, 206, 213, 215, 217, 265, 280, 306, 317, 318, 329, 340, 342, 353, 357, 363, 386, 393, 396, 406, 414, 423, 424, 442, 447, 484, 484, 497, 504, 520, 526, 537, 563, 596, 607, 709, 711], "L": [56, 56, 59, 59, 87, 87, 91, 91, 94, 94, 99, 99, 103, 103, 105, 105, 120, 120, 121, 121, 130, 130, 148, 148, 150, 150, 152, 152, 154, 154, 158, 158, 166, 166, 185, 185, 189, 189, 196, 196, 204, 204, 251, 251, 259, 259, 270, 270, 318, 318, 329, 329, 334, 334, 380, 380, 385, 385, 391, 391, 404, 404, 435, 435, 444, 444, 471, 471, 472, 472, 534, 534, 545, 545, 599, 599, 700, 700], "A": [58, 58, 58, 58, 89, 89, 89, 89, 91, 91, 99, 99, 106, 106, 106, 106, 122, 122, 122, 122, 133, 133, 136, 136, 150, 150, 150, 150, 150, 150, 157, 157, 157, 157, 191, 191, 198, 198, 198, 198, 200, 200, 262, 262, 262, 262, 267, 267, 311, 311, 325, 325, 325, 325, 382, 382, 382, 382, 405, 405, 405, 405, 422, 422, 450, 450, 467, 467, 467, 467, 543, 543, 543, 543, 602, 602, 701, 701]}, "dispersion_cm-1": {"(ζ, 0, 0)": {"ζ = 0": [0, 0, 0, 72, 72, 74, 84, 84, 84, 87, 93, 98, 102, 102, 108, 108, 113, 121, 121, 133, 135, 139, 140, 144, 144, 145, 149, 150, 154, 159, 159, 172, 177, 177, 187, 188, 189, 191, 197, 199, 199, 200, 200, 206, 206, 223, 232, 296, 304, 309, 329, 329, 330, 343, 350, 364, 364, 376, 399, 399, 406, 406, 415, 415, 469, 471, 472, 483, 483, 499, 513, 521, 546, 588, 588, 597, 707, 713], "ζ = 1/4*": [24, 25, 44, 66, 66, 71, 81, 84, 85, 90, 90, 98, 99, 105, 106, 108, 119, 120, 121, 131, 132, 136, 140, 142, 144, 146, 147, 149, 153, 157, 158, 172, 174, 175, 182, 187, 188, 191, 191, 197, 198, 201, 203, 212, 214, 220, 247, 290, 306, 311, 325, 329, 335, 342, 350, 362, 364, 381, 397, 398, 406, 413, 414, 418, 452, 465, 477, 483, 487, 510, 514, 520, 543, 574, 592, 605, 708, 712], "ζ = 1/2": [37, 42, 55, 56, 65, 70, 78, 83, 85, 91, 95, 96, 102, 102, 108, 111, 116, 121, 122, 125, 128, 133, 133, 141, 142, 143, 150, 152, 153, 157, 165, 168, 169, 174, 174, 185, 189, 190, 194, 196, 201, 201, 206, 213, 215, 217, 265, 280, 306, 317, 318, 329, 340, 342, 353, 357, 363, 386, 393, 396, 406, 414, 423, 424, 442, 447, 484, 484, 497, 504, 520, 526, 537, 563, 596, 607, 709, 711]}, "(ζ, ζ, 0)": {"ζ = 0": [0, 0, 0, 72, 72, 74, 84, 84, 84, 87, 93, 98, 102, 102, 108, 108, 113, 121, 121, 133, 135, 139, 140, 144, 144, 145, 149, 150, 154, 159, 159, 172, 177, 177, 187, 188, 189, 191, 197, 199, 199, 200, 200, 206, 206, 223, 232, 296, 304, 309, 329, 329, 330, 343, 350, 364, 364, 376, 399, 399, 406, 406, 415, 415, 469, 471, 472, 483, 483, 499, 513, 521, 546, 588, 588, 597, 707, 713], "ζ = 1/3*": [43, 49, 49, 56, 56, 75, 82, 82, 84, 92, 95, 95, 101, 105, 110, 110, 119, 119, 124, 124, 126, 126, 129, 136, 148, 148, 148, 148, 152, 154, 168, 170, 170, 173, 173, 182, 190, 196, 196, 198, 198, 199, 204, 209, 209, 230, 272, 272, 314, 314, 315, 330, 341, 341, 356, 356, 361, 389, 389, 396, 406, 414, 431, 431, 435, 435, 484, 489, 500, 500, 521, 532, 532, 575, 575, 613, 710, 710], "ζ = 1/2": [37, 42, 55, 56, 65, 70, 78, 83, 85, 91, 95, 96, 102, 102, 108, 111, 116, 121, 122, 125, 128, 133, 133, 141, 142, 143, 150, 152, 153, 157, 165, 168, 169, 174, 174, 185, 189, 190, 194, 196, 201, 201, 206, 213, 215, 217, 265, 280, 306, 317, 318, 329, 340, 342, 353, 357, 363, 386, 393, 396, 406, 414, 423, 424, 442, 447, 484, 484, 497, 504, 520, 526, 537, 563, 596, 607, 709, 711]}, "(0, 0, ζ)": {"ζ = 0": [0, 0, 0, 72, 72, 74, 84, 84, 84, 84, 87, 93, 102, 102, 108, 108, 114, 121, 121, 133, 133, 140, 144, 144, 145, 149, 150, 154, 154, 159, 159, 177, 177, 179, 187, 188, 189, 191, 197, 197, 199, 199, 200, 200, 206, 206, 233, 296, 304, 309, 309, 329, 329, 330, 350, 364, 364, 399, 399, 406, 406, 415, 415, 415, 469, 471, 471, 483, 483, 513, 521, 521, 546, 588, 588, 601, 707, 713], "ζ = 1/4*": [36, 36, 66, 66, 76, 81, 81, 84, 91, 93, 93, 94, 105, 105, 108, 108, 120, 120, 128, 129, 130, 130, 135, 140, 148, 148, 152, 152, 153, 153, 157, 167, 168, 168, 186, 187, 196, 196, 196, 198, 200, 200, 230, 230, 239, 239, 244, 290, 301, 303, 303, 324, 341, 341, 370, 370, 377, 389, 389, 399, 399, 424, 431, 431, 447, 447, 456, 486, 496, 496, 514, 514, 573, 575, 575, 606, 703, 709], "ζ = 1/2": [58, 58, 58, 58, 89, 89, 89, 89, 91, 91, 99, 99, 106, 106, 106, 106, 122, 122, 122, 122, 133, 133, 136, 136, 150, 150, 150, 150, 150, 150, 157, 157, 157, 157, 191, 191, 198, 198, 198, 198, 200, 200, 262, 262, 262, 262, 267, 267, 311, 311, 325, 325, 325, 325, 382, 382, 382, 382, 405, 405, 405, 405, 422, 422, 450, 450, 467, 467, 467, 467, 543, 543, 543, 543, 602, 602, 701, 701]}}, "density_of_states": {"bin_width_cm-1": 40, "percent_of_modes": [1, 6, 15, 18, 11, 6, 4, 4, 5, 7, 6, 5, 4, 3, 3, 1, 0, 3]}, "mean_frequency_cm-1": 262, "mean_frequency_by_element_cm-1": {"Nd": 118, "U": 159, "O": 399, "Cl": 167}, "debye_temperature_of_the_mean_frequency_K": 503, "widest_gap_cm-1": 87, "branch_groups": [{"branches": 76, "range_cm-1": [0, 613], "kinetic_energy_percent": {"O": 45, "Cl": 24, "Nd": 24}}, {"branches": 2, "range_cm-1": [700, 713], "kinetic_energy_percent": {"O": 100}}], "zero_point_energy_meV_per_atom": 48.7, "vibrational_free_energy_meV_per_atom": {"50 K": 48, "100 K": 46, "200 K": 31, "298 K": 8, "600 K": -103, "1000 K": -307}, "vibrational_entropy_J_per_K_mol_atoms": {"50 K": 2.6, "100 K": 8.4, "200 K": 18.8, "298 K": 26.7, "600 K": 42.6, "1000 K": 55.0}, "isochoric_heat_capacity_J_per_K_mol_atoms": {"50 K": 5.3, "100 K": 11.6, "200 K": 18.3, "298 K": 21.2, "600 K": 23.9, "1000 K": 24.5}, "isochoric_specific_heat_at_298_K_J_per_g_K": 0.316, "mean_on_site_force_constant_N_per_m": {"Nd": 149, "U": 571, "O": 169, "Cl": 65}, "rms_displacement_along_one_axis_at_298_K_Å": {"Nd": 0.08, "U": 0.068, "O": 0.087, "Cl": 0.104}, "rms_displacement_along_one_axis_at_0_K_Å": {"Nd": 0.034, "U": 0.027, "O": 0.057, "Cl": 0.056}, "rms_displacement_by_axis_at_298_K_Å": {"Nd": {"c": 0.078, "perpendicular to c": 0.081}, "U": {"c": 0.055, "perpendicular to c": 0.074}, "O": {"c": 0.081, "perpendicular to c": 0.09}, "Cl": {"c": 0.101, "perpendicular to c": 0.105}}}, "ground_state": {"method": "r²SCAN", "program": "our DFT code", "energy_above_hull_meV_per_atom": 0, "magnetic_order_without_4f_moments": "none"}, "notes_on_the_results": {"notes": ["The optical frequencies at Γ are without the shift of the longitudinal modes, which takes none above the highest.", "The zone's boundary is listed only where a wave doubles the cell. The softest mode there has 49% of its kinetic energy on Nd and 38% on U, and moves the atoms mostly perpendicular to c.", "The remaining notes are on the crystal's structure and ground state.", "The ground state's band edges weren't searched for again with spin–orbit coupling, so its gap with that may be too wide."]}, "run_times": {"this_property": ["Our DFT code, r²SCAN single point (26 atoms, 72 k-points): 34 s on 4 vCPUs (AMD EPYC).", "Our DFT code, r²SCAN single point, 66 runs: from 20 s (26 atoms, 72 k-points) to 2.8 min (52 atoms, 36 k-points) on 16 vCPUs, summing to 71 min.", "Our DFT code, r²SCAN DFPT permittivity and Born charges with their ground state (26 atoms, 45 k-points, 96-point k-mesh for the field's response in a reduced basis): 4.6 min on 16 vCPUs (AMD EPYC).", "phonopy, phonon spectrum and thermal properties from given force constants (26 atoms): 8 s on 4 vCPUs (AMD EPYC).", "phonopy, phonon density of states from given force constants (26 atoms): 4 s on 4 vCPUs (AMD EPYC).", "phonopy, phonon dispersion from given force constants (26 atoms): 2 s on 4 vCPUs (AMD EPYC).", "Together these used 20 vCPU-hours."]}}